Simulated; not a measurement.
{"formula": "Nb2Cu3Zn", "space_group": "P6_3/mmc", "property": "a calculation that gave no result", "of": {"calculation": "magnetocrystalline anisotropy", "settings": {"functional": "r2SCAN", "self-consistent": false}}, "method": {"name": "magnetocrystalline anisotropy, for the crystal as relaxed in r²SCAN", "program": "dft"}, "notes": ["The remaining notes are on the crystal's structure and ground state.", "r²SCAN can give a metal moments that are too large, or that the real one lacks, and can choose the wrong order."], "structure": {"cell": {"a": 4.946, "c": 7.881}, "sites": [["Nb", "4f", "1/3", "2/3", 0.0624], ["Cu", "6h", 0.8294, 0.6588, 0.25], ["Zn", "2a", 0, 0, 0]], "relaxed_in": "r²SCAN", "starting_structure": "a calculated one from the Alexandria database"}, "ground_state": {"method": "r²SCAN", "program": "dft", "energy_above_hull_meV_per_atom": 65, "magnetic_order": "ferromagnetic"}, "notes_on_the_results": {"notes": ["The anisotropy is not settled, since the spins' response to spin–orbit coupling could not be solved."]}, "run_times": {"this_calculation": ["r²SCAN single point with force-theorem magnetic anisotropy, stopped by an error (12 atoms, 320 k-points, spin-polarised): 31 s on 16 vCPUs (AMD EPYC)."]}}